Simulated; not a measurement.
{"formula": "ZnCr2S4", "space_group": "Fd-3m", "property": "electronic permittivity and Born charges", "method": {"name": "HSE06 perturbation theory, with the ions held, on the structure from r²SCAN, in its magnetic order", "program": "dft", "known_error": "In our tests of HSE06 on 15 magnetic insulators, beside four in which it gave no value or didn't finish, the electronic permittivity was typically 6% from the measured one, and no crystal's mean error was much over 10%, except in two compounds of Eu, whose values were 20 and 51% too high."}, "notes": ["The indices and the reflectance, at normal incidence, hold well below the gap and above the vibrations, and the polarisability is by Clausius and Mossotti's relation.", "Tensors have x along a and y in the plane of a and b, and a Born tensor is that of the atom at its site's listed position, with a row for each direction of the field.", "The structure's stability wasn't tested in HSE06.", "The remaining notes are on the crystal's structure and ground state.", "r²SCAN can choose the wrong magnetic order, or give one to a crystal that really has none."], "caution": "Some of these results are doubtful; see the notes after them.", "values": {"electronic_permittivity": 7.42, "refractive_index": 2.72, "principal_refractive_indices": [2.724, 2.724, 2.724], "birefringence": 0.0, "reflectance_below_the_gap": 0.214, "electronic_polarisability_Å3_per_formula_unit": 20.4, "electronic_permittivity_tensor": [[7.42, 0, 0], [0, 7.42, 0], [0, 0, 7.42]], "born_charges_e": [{"site": "Zn", "mean": 2.28}, {"site": "Cr", "mean": 2.25, "tensor": [[2.25, 0.59, 0.59], [0.59, 2.25, 0.59], [0.59, 0.59, 2.25]]}, {"site": "S", "mean": -1.69, "tensor": [[-1.69, -0.08, -0.08], [-0.08, -1.69, -0.08], [-0.08, -0.08, -1.69]]}]}, "structure": {"origin_choice": 2, "cell": {"a": 10.002}, "sites": [["Zn", "8a", 0.125, 0.125, 0.125], ["Cr", "16d", 0.5, 0.5, 0.5], ["S", "32e", 0.2596, 0.2596, 0.2596]], "relaxed_in": "r²SCAN", "starting_structure": "a measured one from the Crystallography Open Database"}, "ground_state": {"method": "r²SCAN", "program": "dft", "energy_above_hull_meV_per_atom": 0, "magnetic_order": "ferromagnetic"}, "notes_on_the_results": {"notes": ["Where the gap without exact exchange is narrow or closed, as it is here, HSE06's electronic permittivity can be far off.", "The remaining notes are on the crystal's structure and ground state.", "Without a U, the gap in r²SCAN of a compound with moments on an open d shell can be several times too narrow."]}, "run_times": {"this_property": ["HSE06 single point (14 atoms, 3×3×3 k-mesh, spin-polarised): 47 s on 16 vCPUs (AMD EPYC).", "HSE06 DFPT permittivity and Born charges with their ground state (14 atoms, 3×3×3 k-mesh, 6×6×6 k-mesh for the field's response in a reduced basis, 2×2×2 k-mesh for the exact exchange in that response, spin-polarised): 14 min on 16 vCPUs (Intel Xeon).", "Together these used 4.0 vCPU-hours."]}}